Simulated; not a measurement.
{"formula": "KTl2GaF6", "space_group": "Fm-3m", "property": "Bader charges", "method": {"name": "r²SCAN, with Bader's analysis of the density", "program": "our DFT code", "known_error": "In our tests on over 100 crystals, our DFT code's and VASP's mean charges of an element differed by 0.01 e in the median, and by about 0.3 e at most, in perchlorates, where our DFT code's match a calculation with all the electrons."}, "notes": ["A Bader charge is not an oxidation state: in a salt it's usually smaller, and in an alloy it also counts how the atoms share the space.", "Our own script averages the atoms' charges, and gives any maximum of the density on a bond between two like atoms of a non-metal or metalloid to those atoms.", "The values leave out spin–orbit coupling.", "The remaining notes are on the crystal's structure and ground state.", "Without spin–orbit coupling, the gap in r²SCAN of a halide of Tl or Pb is typically about 10% too narrow.", "With spin–orbit coupling a gap in r²SCAN is usually too narrow, so it needn't be nearer the real one than the gap without."], "structure": {"cell": {"a": 8.78}, "sites": [["K", "4a", 0, 0, 0], ["Tl", "8c", 0.25, 0.25, 0.25], ["Ga", "4b", 0.5, 0.5, 0.5], ["F", "24e", 0.2843, 0, 0]], "relaxed_in": "r²SCAN", "starting_structure": "a calculated one from the Materials Project"}, "values": {"mean_charges_e": {"K": 0.88, "Tl": 0.89, "Ga": 2.19, "F": -0.81}, "mean_basin_volumes_Å3": {"K": 16.7, "Tl": 29.4, "Ga": 6.4, "F": 14.5}}, "ground_state": {"method": "r²SCAN", "program": "our DFT code", "energy_above_hull_meV_per_atom": 9, "magnetic_order": "none"}, "notes_on_the_results": {"notes": ["The remaining notes are on the crystal's structure and ground state.", "The crystal lies 9 meV per atom above another structure of this formula, one built by analogy with a form of Rb₂KGaF₆, in space group I4/m."]}, "run_times": {"this_property": ["Our DFT code, r²SCAN single point with Bader charges (10 atoms, 6×6×6 k-mesh): 10 s on 4 vCPUs (Intel Xeon)."]}}